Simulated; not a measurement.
{"formula": "Na2PtSe2", "space_group": "Cmc2_1", "property": "point defect", "of": {"defect": "F on Se's site", "site": ["Se", "4a", 0, 0.0511, 0.2611]}, "method": {"name": "r²SCAN supercell at one k-point, searched from several starting structures in PBEsol, corrected for its size, and set against HSE06's band edges", "program": "VASP 6.6.1, with our DFT code for the band edges and the permittivity, and pydefect 0.10.1 for the correction"}, "notes": ["F₂ is taken as no richer than at 1000 K and 1 bar, and all else is at 0 K.", "The remaining notes are on the crystal's structure and ground state.", "The gap in r²SCAN is typically 20 to 30% too narrow, by our tests."], "caution": "Some of these results are doubtful; see the notes after them.", "values": {"host_band_gap_eV": 1.83, "stable_charges": [1, 0, -1], "transition_levels": [{"charges": "+1/0", "above_valence_band_eV": 0.7, "below_conduction_band_eV": 1.12}, {"charges": "0/-1", "above_valence_band_eV": 0.78, "below_conduction_band_eV": 1.04}], "formation_energy_with_fermi_level_at_valence_band_top_eV": {"+1": 1.81, "0": 2.52, "-1": 3.3, "-2": 5.48}, "formation_energy_with_fermi_level_in_mid_gap_eV": 2.38, "growth_for_these_energies": {"favours_the_defect": "most", "chemical_potentials_from_elements_at_0_K_eV": {"F": -4.33, "Se": -0.84}, "in_equilibrium_with": ["elemental Pt", "solid NaF from the Materials Project"]}, "unpaired_electrons": {"+1": 0, "0": 1, "-1": 0}, "capture_of_a_carrier": {"charge_before": 0, "captures": "electron", "zero_phonon_line_eV": 1.04, "relaxation_energy_eV": 0.93, "mean_phonon_energy_meV": 9, "huang_rhys_factor": 102.7, "classical_barrier_to_nonradiative_capture_eV": 0.0, "emission_peak_if_radiative_eV": null, "emission_width_at_300_K_eV": null}}, "structure": {"cell": {"a": 3.709, "b": 10.748, "c": 11.309}, "sites": [["Na", "4a", 0, 0.0618, 0], ["Na", "4a", 0, 0.3253, 0.2287], ["Pt", "4a", 0, 0.3632, 0.882], ["Se", "4a", 0, 0.0511, 0.2611], ["Se", "4a", 0, 0.2225, 0.503]], "relaxed_in": "r²SCAN", "starting_structure": "a calculated one from the Materials Project"}, "ground_state": {"method": "r²SCAN", "program": "our DFT code", "energy_above_hull_meV_per_atom": 0, "magnetic_order": "none"}, "notes_on_the_results": {"notes": ["Charges from +1 to −3 were calculated, in a supercell of 50 atoms whose images lie 10.7 Å apart. There, at one mean-value k-point, away from Γ, VASP relaxed 22 defect structures with PBEsol, and then, with r²SCAN, the best at each charge that the defect held. A relaxation stops, often at its first step in the second functional, once it is predicted to gain under 4 meV more in the first or 8 meV in the second, and that gain is counted. One that runs out of steps may have up to 50 meV left. The size correction (after Kumagai and Oba) uses a static permittivity of 7.9 to 16.2 by axis. Of two sites it is on the one that is lowest at a charge of +1, by 0.04 eV in PBEsol. Its other charges were started only there, and on another site its levels may differ.", "Aligned by the mean electrostatic potential, HSE06's valence-band top lies 0.44 eV below r²SCAN's, and its conduction-band bottom 0.26 eV above r²SCAN's, whose gap is 1.13 eV with the supercell's settings. These values leave out spin–orbit coupling, which narrows the ground state's gap by 0.02 eV. Unless it is said below, a deep level stays put while those edges move, so its depth changes by that edge's shift.", "At a charge of +1, it has 2 Pt at 2.30 to 2.33 Å and 2 Na at 2.45 to 2.52 Å, where Se had 2 Pt at 2.48 Å and 5 Na at 2.95 to 3.08 Å (of which 3 Na are now 3.25 to 3.49 Å away), and lies 0.4 Å off the site. At a charge of 0, with one unpaired electron and 57% of the atoms' spin on one Pt, it has 1 Pt at 2.20 Å and 2 Na at 2.26 to 2.29 Å, where Se had 2 Pt at 2.48 Å and 5 Na at 2.95 to 3.08 Å (of which 3 Na are now 3.21 to 3.32 Å away and 1 Pt is now 3.29 Å away), and lies 0.8 Å off the site. At a charge of −1, it has 4 Na at 2.16 to 2.22 Å, where Se had 2 Pt at 2.48 Å and 5 Na at 2.95 to 3.08 Å (of which 1 Na is now 4.22 Å away and 2 Pt are now 3.69 Å away), and lies 1.3 Å off the site, and one Na atom has moved 0.9 Å towards the defect's site.", "At a charge of 0 the defect can capture an electron from the conduction-band bottom, which frees 1.04 eV. The atoms then move, by 17.6 amu^½ Å in mass-weighted distance, and give 0.93 eV to phonons, so the emission peaks at 0.11 eV. Of that relaxation, 0.12 eV is the correction for the cell's size, mostly for the ions' polarisation beyond it. The motion and its forces are only those within the cell. By the forces that set off that motion, the phonons' mean energy is 9 meV, and so the Huang–Rhys factor is 103. That makes the band 0.22 eV wide at half its height in the cold, and 0.52 eV at 300 K. The two states' parabolas cross 0.00 eV up, which is the classical barrier to capture without light. Any error in HSE06's gap passes into these energies. Stiff modes rule the phonons' mean energy, so the Huang–Rhys factor is a lower bound. By these energies so much of what the capture frees goes to phonons that it would hardly give light, so its peak and width are only for information. In our tests in GaN, this method's emission peaks were 0.15 to 0.9 eV too low.", "These numbers aren't settled, and are only for information. With the Fermi level at the valence-band top, the formation energy came out at 7.77 eV at a charge of −3.", "At a charge of −2, where it isn't stable, the last carriers may be the band's own, which only so small a cell holds near the defect. The charge 0 is stable by only 0.04 eV, which is within this method's error, so it may not be stable at all. Only the nearest neighbours are listed, so longer bonds may be left out.", "The remaining notes are on the crystal's structure and ground state.", "An estimate puts this formula's other structure higher. It rests on a stored DFT result in our DFT code's r²SCAN+rVV10, shifted by a fit to the scale of our DFT code's r²SCAN. Only the shift depends on a structure that a learned potential relaxed."], "on_the_method": {"known_error": "Twenty donors' levels were 0.15 eV from measured ones on average, but the seven deeper than 0.1 eV were 0.4 off and the worst 1.4; formation energies were 0.5 eV off for Schottky and Frenkel pairs, nearly all in halides, and a like calculation of neutral oxygen vacancies was 0.8 eV off."}}, "run_times": {"this_property": ["Our DFT code, r²SCAN single point (10 atoms, 48 k-points): 9 s on 4 vCPUs (AMD EPYC).", "Our DFT code, HSE06 single point with band energies (10 atoms, 96 k-points, bands at 4 k-points): 2.0 min on 16 vCPUs (AMD EPYC).", "Our DFT code, r²SCAN single point with band energies (10 atoms, 96 k-points, bands at 4 k-points): 14 s on 4 vCPUs (AMD EPYC).", "Our DFT code, r²SCAN DFPT Γ-point phonons, permittivity and Born charges with their ground state (10 atoms, 80 k-points, further k-points of its own for the field's response): 51 s on 16 vCPUs (AMD EPYC).", "pydefect, finite-size charge corrections, 27 runs: 2 to 5 s each on 4 vCPUs (Intel Xeon), summing to 59 s.", "Its runs, timed or not, include those on the perfect crystal, and any on an element, but not those behind its hull of competing phases."]}}